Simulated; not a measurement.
{"formula": "La2MgSnO6", "space_group": "P2_1/c", "property": "Mössbauer parameters", "of": {"nucleus": "119Sn"}, "method": {"name": "r²SCAN", "program": "dft", "known_error": "In our tests its isomer shifts missed 27 measured ones by 0.12 mm/s on average, and its splittings were typically a quarter off, and too large for tin(II)."}, "notes": ["The parameters are for atoms at rest. Velocities are for the γ ray of 23.87 keV. The splitting has the sign of eQVzz, for the excited level's tabulated quadrupole moment Q of −132 mb (Stone, IAEA, INDC(NDS)-0833, 2021).", "The isomer shift is against CaSnO₃ or SnO₂, from the density at the nucleus by a straight line that is fitted to the measured shifts of 27 sites. How well it ranks similar crystals hasn't been tested.", "Spin–orbit coupling is left out, which can move the gradients at and beside Sn. In our tests it moved some heavy elements' by next to nothing, and Bi's in Bi₂Se₃ by over half.", "Where the asymmetry is near 1, the signs and Vzz's axis say little.", "The remaining notes are on the crystal's structure and ground state.", "The gap in r²SCAN is typically 20 to 30% too narrow, by our tests."], "caution": "The crystal's structure or ground state is in some doubt; see the notes after the results.", "values": {"sites": {"Sn": {"isomer_shift_mm_per_s": 0.13, "quadrupole_splitting_mm_per_s": 0.14, "Vzz_1e21_V_per_m2": -1.46, "asymmetry": 0.87, "Vzz_axis": "at 26° to its shortest bond (to O)"}}}, "structure": {"cell": {"a": 5.64, "b": 5.732, "c": 9.804, "beta": 124.98}, "sites": [["La", "4e", 0.2389, 0.0412, 0.7496], ["Mg", "2a", 0, 0, 0], ["Sn", "2d", 0.5, 0, 0.5], ["O", "4e", 0.1613, 0.2066, 0.4519], ["O", "4e", 0.245, 0.7097, 0.4507], ["O", "4e", 0.3426, 0.0268, 0.2516]], "relaxed_in": "r²SCAN", "starting_structure": "a calculated one from the Materials Project"}, "ground_state": {"method": "r²SCAN", "program": "dft", "energy_above_hull_meV_per_atom": 0, "magnetic_order": "none"}, "notes_on_the_results": {"notes": ["By Löwdin's projections, Sn's valence shell holds 0.79 s and 1.55 p electrons, of which the p orbital along the axis of Vzz holds 0.52 electrons, and the two across it 0.52 each on average. These counts move charge from anions to cations, so they compare only between sites with like neighbours, and to about 0.03 electron. In our tests an imbalance of under 0.2 electron followed the gradient poorly. In a few test crystals an s electron was worth about +3.6 mm/s of shift, and a p electron −0.4.", "The remaining notes are on the crystal's structure and ground state.", "Learned potentials relaxed some other structures of this formula and put them higher, and DFT didn't calculate them, so one may still be lower."]}, "run_times": {"this_property": ["r²SCAN single point with electric field gradients (20 atoms, 150 k-points): 10 s on 16 vCPUs (AMD EPYC).", "r²SCAN single point (20 atoms, 150 k-points): 15 s on 16 vCPUs (AMD EPYC).", "Together these used 6.7 vCPU-minutes."]}}